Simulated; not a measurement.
{"material": "amorphous Si₉₃Zr₇ oxynitride with 87% N", "nominal_atomic_percent": {"N": 50.66, "O": 7.57, "Si": 38.85, "Zr": 2.92}, "how_its_cells_were_made": "The learned potential PET-MAD-S 1.6 cooled 6 melts of about 101 atoms (starting temperature 3600 to 4000 K) at 79 to 87 K/ps, with its pressure corrected to DFT's, to 45% of their starting temperature, and then to 300 K in a few ps. VASP, in r²SCAN+rVV10 without spin, then relaxed each glass's atoms and volume at 0 K. Springs kept the hot anions from pairing. So fast a quench leaves more disorder than a real glass has, and the composition may really crystallise or unmix.", "cell": "Number 5 of 6. One cell's values scatter about the glass's.", "atoms_in_the_cell": {"N": 50, "O": 7, "Si": 38, "Zr": 3}, "structure": {"method": "A learned potential's quench, last relaxed in r²SCAN+rVV10 by our DFT code.", "cubic_cell_side_angstrom": 10.343, "positions_angstrom": {"N": [[1.5, 3.22, 8.95], [4.2, 2.11, 8.38], [0.85, 2.36, 4.65], [9.21, 4.84, 7.95], [5.72, 4.3, 9.56], [4.28, 9.4, 8.91], [7.16, 1.83, 3.98], [9.47, 8.82, 0.78], [1.55, 8.19, 9.63], [1.18, 1.02, 7.51], [1.85, 7.7, 4.44], [7.51, 4.42, 1.54], [3.22, 5.91, 0.13], [9.81, 3.21, 2.78], [8.76, 3.34, 5.61], [7.67, 7.09, 1.94], [7.94, 1.37, 1.23], [2.14, 1.82, 2.24], [6.81, 8.91, 7.66], [7.34, 9.57, 2.87], [7.88, 0.88, 9.15], [7.18, 5.75, 6.43], [3.06, 4.46, 2.7], [1.99, 8.82, 7.07], [0.29, 9.78, 5.53], [7.95, 8.42, 5.33], [0.18, 0.63, 10.03], [9.48, 3.17, 10.25], [9.64, 8.16, 3.45], [0.52, 5.11, 4.43], [4.34, 2.3, 4.05], [9.6, 9.24, 8.15], [5.37, 5.62, 1.56], [1.56, 9.34, 2.13], [2.69, 2.93, 6.33], [6.7, 3.09, 7.01], [7.71, 0.53, 6.34], [5.22, 2.91, 1.83], [1.99, 5.65, 6.43], [6.42, 4.52, 3.92], [5.36, 9.73, 4.84], [6.68, 9.05, 0.15], [9.8, 0.55, 2.88], [3.73, 6.99, 8.1], [2.72, 0.31, 5.08], [6.39, 7.0, 3.9], [2.71, 0.76, 10.21], [4.06, 10.23, 2.55], [4.38, 5.65, 5.41], [4.06, 4.59, 7.91]], "O": [[0.52, 5.59, 9.86], [1.29, 6.74, 1.71], [3.61, 7.32, 2.46], [10.06, 7.22, 6.04], [8.36, 7.12, 9.49], [5.43, 1.0, 0.03], [5.74, 6.94, 9.43]], "Si": [[2.63, 0.29, 1.61], [3.59, 2.86, 2.5], [10.17, 9.32, 2.29], [2.9, 8.4, 8.44], [0.58, 9.81, 7.2], [9.08, 1.51, 10.19], [2.92, 3.27, 7.93], [6.71, 9.49, 5.86], [6.74, 5.72, 2.59], [4.19, 0.73, 9.38], [8.03, 7.9, 0.51], [5.91, 2.94, 3.46], [1.63, 6.6, 0.09], [0.58, 1.87, 3.02], [1.79, 1.6, 5.9], [3.57, 5.92, 6.84], [8.05, 0.77, 2.89], [8.06, 10.16, 7.87], [9.6, 8.56, 5.09], [4.51, 5.8, 9.25], [6.9, 0.43, 0.17], [0.09, 9.2, 9.78], [1.97, 9.15, 5.38], [10.34, 4.24, 9.11], [5.42, 3.36, 8.16], [5.78, 8.52, 9.05], [10.02, 3.68, 4.49], [4.19, 0.53, 4.22], [8.02, 4.29, 6.86], [1.43, 1.48, 9.22], [7.54, 2.11, 5.7], [3.73, 5.73, 1.77], [7.89, 7.98, 3.46], [2.03, 7.79, 2.73], [0.99, 6.4, 5.37], [6.04, 5.72, 5.08], [5.96, 4.15, 0.85], [8.84, 3.5, 1.46]], "Zr": [[5.45, 8.71, 2.76], [8.44, 6.97, 7.51], [2.65, 4.32, 4.81]]}}, "density": {"method": "The volume that VASP's r²SCAN+rVV10 gave after the learned potential's quench.", "known_error": "It was 4% from the measured density (root mean square) in 45 oxide glasses and dense films.", "g_per_cm3": 3.23}, "thermal_conductivity": {"method": "Calculated by the harmonic theory of Allen and Feldman, in r²SCAN+rVV10 without spin, by our plane-wave PAW DFT code. That relaxed the cell's atoms again at its volume, to 0.003 eV/Å, and found its force constants by perturbation theory, at 500 eV and Γ. They were interpolated to 4×4×4 wavevectors, with the long-ranged forces of the Born charges. A mode's diffusivity sums its couplings to the others by the heat flux, and we gave that sum's delta function a Gaussian's standard deviation of 1.8 meV, which is four spacings of the lower half of the modes. The modes have Bose–Einstein statistics, and the structure is frozen at every temperature. Anharmonicity, the long free paths of sound waves, any electrons' heat and a film's interfaces are left out.", "known_error": "It usually reads low, and it failed its check on films. For about 55 bulk oxide glasses at room temperature, it gave a median 0.8 of the measured value, and 0.65 to 1.1 for eight in ten. About a quarter of those were measured as diffusivities, which we multiplied by our own heat capacities. For 19 oxide and nitride films the median was 0.8 too, but that range was 0.5 to 1.6, and it predicted the changes between one laboratory's films no better than assuming none. In–Zn and In–Ga–Zn oxides read 0.45 to 0.75, and no oxide of Hf or Zr could be checked. Other temperatures are nearly unchecked, and the cold values can be much lower still, as Si₃N₄'s was at 100 K.", "cautions": ["Some of these results are doubtful; see the notes after them."], "at_300_k_w_per_m_k": 1.31, "along_x_y_and_z_at_300_k_w_per_m_k": [1.36, 1.27, 1.29], "by_temperature_w_per_m_k": {"100 K": 0.46, "150 K": 0.76, "200 K": 0.996, "250 K": 1.17, "300 K": 1.31, "400 K": 1.49, "500 K": 1.6, "600 K": 1.67}, "notes_on_the_results": {"cautions": ["In this cell, halving or doubling the Gaussian changes the value at 100 K by 11%."]}}, "dielectric_response": {"method": "Perturbation theory in r²SCAN+rVV10 by our DFT code, on a shifted 2×2×2 mesh, with the ions' part from the harmonic modes at Γ. One soft mode can dominate that part in a cell.", "known_error": "These weren't themselves checked against measurements. In 356 oxide cells both constants were a median 2% above those of a method in VASP, whose static constant erred by about 25% against measured oxides. That one was 1.6 to 1.8 times too high for five of nine films with much La or Zr, and only 0.4 to 0.6 of the four highest measured constants, those of Nb₂O₅, SrTa₂O₆, LaLuO₃ and a bismuth borate.", "electronic_dielectric_constant": 4.2, "static_dielectric_constant": 10.8, "mean_born_charges_e": {"N": -2.5, "O": -2.16, "Si": 3.32, "Zr": 4.55}}, "run_times": ["r²SCAN+rVV10 relaxation, perturbation theory with a field and Allen–Feldman sums in our DFT code (98 atoms): 333 s on 16 vCPUs (AMD EPYC)."]}